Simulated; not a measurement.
{"formula": "CaCO3", "space_group": "R-3c", "property": "the elastic constants, and the bulk, shear and Young's moduli", "method": {"name": "small strains, starting from the crystal as relaxed in r²SCAN+rVV10", "program": "our DFT code", "run_in": "r²SCAN+rVV10", "as_run": ["Our DFT code strained the relaxed crystal, in r²SCAN+rVV10."], "by_quantity": ["bulk modulus: r²SCAN+rVV10, Hill's mean"], "in_general": "The cell is strained slightly along each independent direction, its atoms are relaxed, and the elastic constants are read from the stresses, in the ground state's own method and magnetic order. The moduli are Hill's means for a dense polycrystal at 0 K. They say how a perfect crystal gives at first, and nothing of when it yields or breaks. Our DFT code, VASP or ABINIT gives the forces and stresses, and our own scripts fit the constants to them. Outside our DFT code they also relax the atoms, and they correct VASP's stress for its cutoff."}, "notes": ["Our DFT code strained the relaxed crystal, in r²SCAN+rVV10."], "caution": "Some of these results are doubtful; see the notes after them.", "values": {"bulk_modulus_in_GPa": 87, "shear_modulus_in_GPa": 34, "Young's_modulus_in_GPa": 89}, "structure": {"cell": {"a": 4.994, "c": 16.804}, "sites": [["Ca", "6b", 0, 0, 0], ["C", "6a", 0, 0, 0.25], ["O", "18e", 0.2576, 0, 0.25]], "relaxed_in": "r²SCAN+rVV10", "starting_structure": "a measured one from the Crystallography Open Database"}, "notes_on_the_results": {"notes": ["Elastic constants in GPa (atoms relaxed under strains of about 1%, x along a and y in the plane of a and b): C₁₁ = 165, C₁₂ = 70.0, C₁₃ = 64.6, C₃₃ = 91.3, C₄₄ = 37.3, C₁₄ = 23.2.", "A polycrystal, by Hill's mean: bulk modulus 86.7 GPa, shear modulus 33.6 GPa, Young's modulus 89.4 GPa, Poisson's ratio 0.33. The crystal is so anisotropic that the mean is only a rough guide, since Reuss's and Voigt's bounds put the shear modulus between 28.0 and 39.3 GPa."]}, "run_times": {"this_calculation": ["Our DFT code, r²SCAN+rVV10 relaxation in a fixed cell for the elastic constants, 5 runs (10 atoms, 196 k-points): from 7 s (1 step) to 24 s (5 steps) on 16 vCPUs, summing to 93 s."]}}